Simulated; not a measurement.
{"step": "HCOOH* → HCOO* + H*", "covered_by": "Cl*, 6 in the cell, or 5.9 a nm²", "face": "Ru(0001)", "about": "Part of a network of reactions for the thermal atomic layer deposition of Ru on itself. The slab was cut from the crystal at rev-vdW-DF2's lattice (a = 2.711, c = 4.276 Å), and is 6.4 Å thick, with its lowest 50% of atoms held. In rev-vdW-DF2's tests of this slab with Cl, CO and an adatom, a finer k-mesh than the energies' moved an energy of adsorption by up to 0.01 eV (0.5%), a wider cell (where the site was the same) by 0.01 eV (0.6%), and more held layers by 0.07 eV (3.3%), where the percentages are of those energies' mean size.", "method": "Plane-wave PAW DFT in our DFT code. rev-vdW-DF2 made the structures and vibrations, from starts that learned potentials proposed, and r²SCAN+rVV10, optB88-vdW and RPBE are single points on those structures. optB88-vdW is close kin to rev-vdW-DF2, so their agreement shows little. RPBE has no dispersion, so it binds large fragments too weakly, to the slab and to each other. A star marks what is adsorbed. Energies are electronic, with no zero-point energy unless they say so. PET-MAD ran with D3 dispersion. The slab is Ru64, with its lowest 32 atoms held, in a cell of 1.02 nm² by 25 Å, with a dipole correction. Its k-mesh is 2×2 shifted for structures and 3×3 shifted for energies, which are extrapolated from a Gaussian smearing of 0.2 eV. Each energy had a search for lower electronic states. rev-vdW-DF2's also tested for a magnet, and the other methods have spin only where it found one. In a bond or a structure the slab's atoms are marked (s) and the layer's (l), and z is from the slab's highest atom under the layer alone. Atoms count as bonded within 1.22 times the sum of their covalent radii plus 0.1 Å, and hollows of different stacking aren't told apart. Wavenumbers are with the slab held still, so by the reduced mass the stretch of a bond to one of its atoms is too low, by up to about half where that atom is much the lighter. The layer is held still too, so the stretch of a heavy atom's bond to one of its light atoms can be several times too low. The layer's copies are spectators, and whatever the equation names is added to them. Every structure has that same count, which stay whole on the slab but are arranged anew, and its energy is taken against the layer alone, as its own search arranged it, which needn't be the lowest way. What is added can squeeze the spectators into the rest of a small cell, which can cost more than on a wide face at this coverage. Only a metal atom that is added, bare or in a complex, may bond to spectators, and not if one of its ligands is their like. Any other bond to one counts as another species, and so as another step. Whether such a layer would form, or last at a process's temperature, isn't tested here. Each reactant and product is at its lowest found, in a cell of its own with the whole layer.", "the_layer_alone_in_rev-vdW-DF2": {"copies_by_their_bonds": {"Cl to 3 Ru": 4, "Cl to 2 Ru": 2}}, "search": "The learned potential PET-MAD began 18 scans and 40 guesses with the bonds half made, tried tops in 112 further arrangements of the spectators, and refined the lowest. DFT tried 3 of its lowest paths, and a lower one may exist. Moves between sites, of the spectators too, are taken to be faster than the step.", "known_errors": ["Against 15 barriers of small molecules on Ru, Rh, Ir and NiAl, derived from measurements (three are those of functionals that match molecular beams, one of them RPBE), the mean absolute error was 0.41 eV (46% of the mean size) in rev-vdW-DF2, 0.50 (55%) in r²SCAN+rVV10, 0.35 (39%) in optB88-vdW and 0.16 (18%) in RPBE. On average rev-vdW-DF2 put the 7 from the gas 0.56 eV (77%) too low, the 5 splittings on the surface 0.29 eV (31%) too low and the 3 recombinations 0.28 eV (22%) too high. In rev-vdW-DF2, 29 differences between them of over 0.2 eV (0.87 on average) were 58% off, and 86% had the right sign. So rev-vdW-DF2 missed our pass mark (0.2 eV and 25%, with differences under 50% off and 85% right in sign). RPBE met it. Trends between faces are barely tested. No measured case had a halogen, a precursor or a large ligand, or was on Mo or a silicide.", "That check is of clean faces. Among spectators only two values were checked, water's binding among O on Ru and CO's barrier to burning among O on Rh (with 0.44 of a layer, against the measured 0.5), and the mean absolute error was 0.18 eV (20% of the mean size) in rev-vdW-DF2, 0.33 (37%) in r²SCAN+rVV10, 0.18 (21%) in optB88-vdW and 0.27 (30%) in RPBE. These are too few for a pass.", "A lower arrangement may exist. A fragment that is no step's reactant has seldom had such a start.", "Of 161 random states and tops on covered faces, a search twice as long from another seed found one lower by over 0.1 eV for 29 (18%), by 1.12 eV at most, and only a higher one for 25. It found one for 1 of the 2 that had none.", "In 14 random cases with no spin in the narrower cells, VASP's r²SCAN+rVV10 gave the saddles' heights over their two ends within 0.008 eV of this program's on average (1.0% of their mean size), and 0.04 eV at worst."], "outcome": "The top is a saddle that was converged on DFT's forces, with a negative curvature along its mode. DFT relaxations from its two sides gave the structures before and after it. Those could stop at 0.05 eV/Å, so either may be a shelf and no true minimum.", "top_above_the_reactants_eV": {"covered": {"rev-vdW-DF2": 0.38, "r²SCAN+rVV10": 0.44, "optB88-vdW": 0.42, "RPBE": 0.52, "range": "0.14 eV, 32% of their mean size (0.06 eV without RPBE)"}, "clean": {"rev-vdW-DF2": 0.31, "r²SCAN+rVV10": 0.32, "optB88-vdW": 0.33, "RPBE": 0.39}}, "top_above_the_free_molecule_eV": {"covered": {"rev-vdW-DF2": -0.46, "r²SCAN+rVV10": -0.59, "optB88-vdW": -0.52, "RPBE": 0.47, "range": "1.06 eV, 208% of their mean size (0.13 eV without RPBE)", "signs": "differ, but only by RPBE's"}, "clean": {"rev-vdW-DF2": -0.53, "r²SCAN+rVV10": -0.7, "optB88-vdW": -0.54, "RPBE": 0.2}}, "top_above_the_products_eV": {"covered": {"rev-vdW-DF2": 1.06, "r²SCAN+rVV10": 1.22, "optB88-vdW": 1.07, "RPBE": 0.93, "range": "0.29 eV, 27% of their mean size (0.16 eV without RPBE)"}, "clean": {"rev-vdW-DF2": 1.39, "r²SCAN+rVV10": 1.55, "optB88-vdW": 1.39, "RPBE": 1.24}}, "reaction_energy_eV": {"covered": {"rev-vdW-DF2": -0.68, "r²SCAN+rVV10": -0.78, "optB88-vdW": -0.65, "RPBE": -0.41, "range": "0.37 eV, 59% of their mean size (0.13 eV without RPBE)", "signs": "agree"}, "clean": {"rev-vdW-DF2": -1.07, "r²SCAN+rVV10": -1.23, "optB88-vdW": -1.06, "RPBE": -0.86}}, "rise_of_the_top_from_the_clean_face_eV": {"rev-vdW-DF2": 0.07, "r²SCAN+rVV10": 0.11, "optB88-vdW": 0.02, "RPBE": 0.27, "range": "0.25 eV, 213% of their mean size (0.09 eV without RPBE)", "signs": "too near zero to tell"}, "rates": {"about": "By transition-state theory, at kT/h over the highest in free energy of the top and the two sides, with no tunnelling, diffusion or count of equivalent paths. Where two fragments meet, a constant is per site, and is to be multiplied by both coverages. The adsorbate's atoms vibrate harmonically on a rigid slab, with imaginary modes and those under 50 cm⁻¹ raised to that, which understates the entropy of what is loosely bound. They leave out the layer's own vibrations and the entropy of its arrangements.", "°C": [200, 300, 400], "forward": {"rev-vdW-DF2_zero_point_change_to_the_top_eV": -0.2, "rev-vdW-DF2_prefactor_over_the_top_at_300_°C_per_s": "4.2e+12", "log10_rate_constant_per_s": {"rev-vdW-DF2": [10.6, 11.0, 11.3], "r²SCAN+rVV10": [10.0, 10.5, 10.9], "optB88-vdW": [10.2, 10.7, 11.1], "RPBE": [9.2, 9.8, 10.3], "range": [1.4, 1.2, 1.0], "range_without_RPBE": [0.6, 0.5, 0.4]}}, "backward": {"rev-vdW-DF2_zero_point_change_to_the_top_eV": -0.09, "rev-vdW-DF2_prefactor_over_the_top_at_300_°C_per_s": "2.6e+13", "log10_rate_constant_per_s": {"rev-vdW-DF2": [3.0, 4.9, 6.2], "r²SCAN+rVV10": [1.3, 3.5, 5.1], "optB88-vdW": [2.9, 4.8, 6.1], "RPBE": [4.4, 6.0, 7.2], "range": [3.1, 2.5, 2.1], "range_without_RPBE": [1.7, 1.4, 1.1]}}, "from_the_gas": {"about": "Of an ideal gas that is trapped at every collision, and then either leaves or takes this step, on 15 sites a nm². It assumes a free way to where the path begins, which may be a ready hole in the layer, so the real chance may be orders of magnitude lower.", "collisions_per_site_and_s_at_10_Pa": [12000.0, 11000.0, 10000.0], "log10_chance_per_collision_if_the_way_in_is_free": {"rev-vdW-DF2": [0.0, 0.0, -0.1], "r²SCAN+rVV10": [0.0, 0.0, 0.0], "optB88-vdW": [0.0, 0.0, -0.1], "RPBE": [-7.8, -7.0, -6.5], "range": [7.8, 7.0, 6.5], "range_without_RPBE": [0.0, 0.0, 0.1]}}}, "in_rev-vdW-DF2": {"apart": {"HCOOH*": "O to 1 Ru", "H*": "H to 3 Ru", "HCOO*": "O to 1 Ru (×2)"}, "along_the_path": {"before": {"eV_against_the_top_on_the_structures_mesh": -0.41, "parting_O4–H5_Å": 1.01, "bonded": "O to 1 Ru"}, "top": {"eV_against_the_top_on_the_structures_mesh": 0.0, "parting_O4–H5_Å": 1.48, "bonded": "O to 1 Ru; H to 2 Ru"}, "after": {"eV_against_the_top_on_the_structures_mesh": -0.12, "parting_O4–H5_Å": 2.12, "bonded": "O to 1 Ru; H to 3 Ru"}}, "at_the_top": {"bonds_to_the_slab_Å": {"O1–Ru(s)": [2.09], "H5–Ru(s)": [1.93, 1.97]}, "own_bonds_Å": {"O1–C2": 1.27, "C2–H3": 1.11, "C2–O4": 1.25}, "bader_charge_e": -0.43, "bader_charges_e": {"O1": -1.11, "C2": 1.58, "H3": 0.08, "O4": -1.07, "H5": 0.09}, "work_function_eV": {"the_layer_alone": 5.26, "with_it": 5.18}, "wavenumbers_cm-1": "829i 91 112 141 232 311 323 639 756 832 972 1300 1308 1548 2926", "to_the_nearest_spectators_Å": ["O4–Cl(l) 3.11", "O4–Cl(l) 3.14", "O1–Cl(l) 3.15"], "structure_Å": "O1 0.00 0.00 2.12; C2 -0.76 0.52 3.00; H3 -0.43 0.37 4.05; O4 -1.82 1.15 2.80; H5 -2.03 1.12 1.34; Ru(s) -0.28 0.10 0.04; Ru(s) -1.68 2.48 0.01; Ru(s) -3.04 0.05 0.04; Cl(l) -1.74 4.14 1.92; Cl(l) -3.76 -1.20 2.05; Cl(l) -0.30 -3.13 1.92"}}, "doubts": ["The barrier to getting through the layer from the gas has no estimate here, and may be what limits this step."], "run_times": ["a search for a fragment's layers with the learned potential PET-MAD (77 atoms): 969 s on 16 vCPUs (AMD EPYC).", "anneals by molecular dynamics, and relaxations with a learned potential, and not DFT (70 atoms): 92 s on one shared H100.", "relaxations with a learned potential, and not DFT (70 atoms): 1 s on one shared H100.", "rev-vdW-DF2 relaxation of a slab in our DFT code, 4 runs (70 atoms): 33 to 39 s each on 16 vCPUs (AMD EPYC).", "rev-vdW-DF2 single point on a slab in our DFT code, with a search for lower electronic states, 4 runs (70 to 75 atoms): 27 to 397 s each on 16 vCPUs (AMD EPYC, Intel Xeon).", "a search for a fragment's poses with the learned potential PET-MAD (69 atoms): 489 s on 16 vCPUs (AMD EPYC).", "a search for a step's saddles with the learned potential PET-MAD, 2 runs (69 to 75 atoms): 785 to 1,134 s each on 16 vCPUs (AMD EPYC, Intel Xeon).", "a search for a fragment's poses among spectators with the learned potential PET-MAD (75 atoms): 377 s on 16 vCPUs (AMD EPYC).", "rev-vdW-DF2 search for a saddle and its ends in our DFT code, with the learned potential PET-MAD choosing the steps (75 atoms): 634 s on 16 vCPUs (AMD EPYC).", "r²SCAN+rVV10 single point on a slab in our DFT code, with a search for lower electronic states, 2 runs (70 to 75 atoms): 141 to 180 s each on 16 vCPUs (AMD EPYC).", "optB88-vdW single point on a slab in our DFT code, with a search for lower electronic states, 2 runs (70 to 75 atoms): 41 to 61 s each on 16 vCPUs (AMD EPYC).", "RPBE single point on a slab in our DFT code, with a search for lower electronic states, 2 runs (70 to 75 atoms): 38 to 100 s each on 16 vCPUs (AMD EPYC, Intel Xeon).", "rev-vdW-DF2 force constants of an adsorbate by finite differences in our DFT code (75 atoms): 666 s on 16 vCPUs (Intel Xeon)."]}